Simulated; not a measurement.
{"formula": "Ba2YInTe5", "space_group": "Cmc2_1", "property": "relaxed structure and ground state", "method": {"name": "PBE", "program": "VASP 6.6.1", "in_general": "The crystal is relaxed with density functional theory in VASP, a plane-wave PAW code, using PBE, a GGA functional, with spin. DFT starts from a learned potential's guess (PET-MAD or PET-OMat) where that lies near the starting structure, and from the starting structure too where the guess goes far. A few collinear magnetic orders are tried wherever a moment survives, and the relaxation keeps the starting symmetry unless such an order lowers it. All this is at 0 K, for perfectly ordered crystals, without zero-point energy, spin–orbit coupling, a Hubbard U or long-range dispersion forces. VASP gives the energies, forces and stresses, and our own optimiser moves the atoms and the cell, with the stress corrected for the finite cutoff.", "caveats": ["Spin–orbit coupling, which is left out, may narrow this gap. In our tests on 257 tellurides, pooled over methods from PBE and r²SCAN to hybrids and G₀W₀, it took 0.2 eV off the gap in the median, and up to 0.6."]}, "structure": {"cell": {"a": 4.575, "b": 20.555, "c": 14.291}, "sites": [["Ba", "4a", 0, 0.1201, 0], ["Ba", "4a", 0, 0.13, 0.3657], ["Y", "4a", 0, 0.2085, 0.6629], ["In", "4a", 0, 0.4426, 0.2466], ["Te", "4a", 0, 0.0508, 0.6275], ["Te", "4a", 0, 0.2919, 0.0194], ["Te", "4a", 0, 0.3094, 0.3157], ["Te", "4a", 0, 0.3544, 0.6803], ["Te", "4a", 0, 0.4964, 0.9192]], "relaxed_in": "PBE", "starting_structure": "a measured one from the Crystallography Open Database", "before_relaxation": {"space_group": "Cmc2_1", "cell": {"a": 4.514, "b": 20.087, "c": 14.093}, "sites": [["Ba", "4a", 0, 0.119, 0], ["Ba", "4a", 0, 0.1306, 0.3666], ["Y", "4a", 0, 0.2092, 0.6642], ["In", "4a", 0, 0.4444, 0.2483], ["Te", "4a", 0, 0.0492, 0.6314], ["Te", "4a", 0, 0.292, 0.0205], ["Te", "4a", 0, 0.31, 0.3173], ["Te", "4a", 0, 0.3569, 0.6813], ["Te", "4a", 0, 0.4957, 0.9205]]}}, "values": {"volume_Å3_per_atom": 37.33, "density_g_per_cm3": 5.52, "formation_energy_eV_per_atom": -1.323, "band_gap_eV": 0.72, "least_direct_gap_eV": 0.72, "magnetic_order": "none"}, "measured": ["Measured at 153 K: a = 4.514 Å, b = 20.087 Å and c = 14.093 Å (Yin et al., Inorganic Chemistry, 2012; COD 4330894). The relaxed volume is 5.2% larger. In the measured cell, the relaxed fractional coordinates put every atom within 0.06 Å of its measured place."], "notes_on_the_results": {"notes": ["Relaxed Ba₂YInTe₅: space group Cmc2_1, 18 atoms in the primitive cell, 37.33 Å³ per atom, 5.52 g/cm³", "Neighbours: Ba1 and Ba2 have 8 Te at 3.48 to 4.08 Å. Y has 6 Te at 3.01 to 3.28 Å [YTe₆ octahedron, angles 84 to 96°]. In has 4 Te (1 at 2.77, 2 at 2.85 and 1 at 2.91 Å) [InTe₄, with angles of 97, 104, 107 and 121°]. Te1 has 2 In at 2.85 Å (107° apart), 1 Y at 3.28 Å and 2 Ba at 3.96 and 4.08 Å. Te2 has 2 Y at 3.07 Å (96° apart) and 3 Ba (1 at 3.54 and 2 at 3.55 Å). Te3 has 1 In at 2.91 Å, 2 Y at 3.18 Å and 3 Ba (1 at 3.76 and 2 at 3.78 Å). Te4 has 1 Y at 3.01 Å and 4 Ba (2 at 3.48 and 2 at 3.51 Å). Te5 has 1 In at 2.77 Å and 4 Ba (2 at 3.55 and 2 at 3.61 Å).", "Formation energy: −1.323 eV per atom, from bcc Ba (space group Im-3m), hcp Y (space group P6_3/mmc), tetragonal In (space group I4/mmm) and trigonal Te (space group P3_121).", "Magnetism: no moments survive from a start with parallel spins.", "Band gap (PBE): 0.72 eV, direct, at Γ. Spin–orbit coupling, which is left out, may narrow this gap. In our tests on 257 tellurides, pooled over methods from PBE and r²SCAN to hybrids and G₀W₀, it took 0.2 eV off the gap in the median, and up to 0.6."]}, "run_times": {"this_calculation": ["VASP, PBE single point, 2 runs (18 atoms): 2.0 min (10 k-points, spin-polarised, light settings) and 3.4 min (80 k-points) on 32 vCPUs (AMD EPYC).", "The learned potential PET-OMat, finite-difference Hessian to precondition DFT's relaxation, 2 runs (18 atoms): 9 to 13 s each on 4 vCPUs (AMD EPYC).", "VASP, PBE relaxation, 2 runs (18 atoms): 7.1 min (40 k-points, 4 steps) and 12 min (20 k-points, 8 steps) on 32 vCPUs.", "VASP, PBE single point with band energies (18 atoms, 40 k-points, bands at 82 k-points): 6.9 min on 32 vCPUs (Intel Xeon).", "Together these used 17 vCPU-hours."]}}